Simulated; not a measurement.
{"formula": "Ag2BeGeO4", "space_group": "I-4", "property": "infrared spectrum", "method": {"name": "r²SCAN, from the harmonic vibrations at Γ and the Born charges", "program": "dft", "known_error": "In our tests of r²SCAN on 200 measured infrared and Raman lines of 41 crystals, half of the frequencies were within 1.6% and nine in ten within 7%, soft ones worst, but no intensity was compared with a measurement."}, "notes": ["By symmetry, the optical modes are 3A, seen in Raman spectra alone; and 6B + 6E, seen in both Raman and infrared spectra.", "Only a few kinds of bond are examined in naming a mode's motion, so it may also stretch others.", "The lines are at their harmonic, transverse frequencies. Stability away from Γ wasn't calculated. Intensities are areas, averaged over directions and for a mole of the formula as it's written. A relative one has the largest as 100, and is null where symmetry forbids the line. Brackets give the direction of the field that is absorbed. Only the main shares of the kinetic energy are given.", "The remaining notes are on the crystal's structure and ground state.", "r²SCAN puts Cu's and Ag's filled d levels too high, so such a compound's gap is typically 0.8 to 1.5 eV too narrow, and can close."], "values": {"infrared_active_lines": 12, "strongest_line_cm-1": 763, "its_intensity_km_per_mol": 1617, "total_intensity_km_per_mol": 5118, "highest_polar_longitudinal_frequency_cm-1": 849, "lines": [{"frequency_cm-1": 65, "symmetry": "E (⊥ c)", "relative_intensity": 0, "raman_active": true, "kinetic_energy": "Ag 88%"}, {"frequency_cm-1": 68, "symmetry": "B (∥ c)", "relative_intensity": 0, "raman_active": true, "kinetic_energy": "Ag 95%"}, {"frequency_cm-1": 87, "symmetry": "B (∥ c)", "relative_intensity": 4, "raman_active": true, "kinetic_energy": "Ag 45%, Ge 28%, O 24%"}, {"frequency_cm-1": 145, "symmetry": "E (⊥ c)", "relative_intensity": 9, "raman_active": true, "kinetic_energy": "Ag 40%, Ge 35%, O 22%"}, {"frequency_cm-1": 238, "symmetry": "E (⊥ c)", "relative_intensity": 6, "raman_active": true, "kinetic_energy": "O 86%"}, {"frequency_cm-1": 324, "symmetry": "B (∥ c)", "relative_intensity": 30, "raman_active": true, "kinetic_energy": "O 70%, Ge 30%"}, {"frequency_cm-1": 340, "symmetry": "A", "relative_intensity": null, "raman_active": true, "kinetic_energy": "O 100%"}, {"frequency_cm-1": 382, "symmetry": "E (⊥ c)", "relative_intensity": 47, "raman_active": true, "kinetic_energy": "O 66%, Ge 25%"}, {"frequency_cm-1": 424, "symmetry": "A", "relative_intensity": null, "raman_active": true, "kinetic_energy": "O 100%"}, {"frequency_cm-1": 433, "symmetry": "B (∥ c)", "relative_intensity": 0, "raman_active": true, "kinetic_energy": "O 97%"}, {"frequency_cm-1": 609, "symmetry": "B (∥ c)", "relative_intensity": 9, "raman_active": true, "kinetic_energy": "Be 75%"}, {"frequency_cm-1": 642, "symmetry": "E (⊥ c)", "relative_intensity": 58, "raman_active": true, "kinetic_energy": "Be 71%, O 21%", "motion": "stretches Be–O"}, {"frequency_cm-1": 753, "symmetry": "B (∥ c)", "relative_intensity": 55, "raman_active": true, "kinetic_energy": "O 76%, Be 17%", "motion": "stretches Ge–O and Be–O"}, {"frequency_cm-1": 763, "symmetry": "E (⊥ c)", "relative_intensity": 100, "raman_active": true, "kinetic_energy": "O 76%, Be 15%", "motion": "stretches Ge–O and Be–O"}, {"frequency_cm-1": 809, "symmetry": "A", "relative_intensity": null, "raman_active": true, "kinetic_energy": "O 100%", "motion": "stretches Ge–O"}]}, "structure": {"cell": {"a": 4.955, "c": 7.67}, "sites": [["Ag", "2a", 0, 0, 0], ["Ag", "2c", 0, 0.5, 0.25], ["Be", "2b", 0, 0, 0.5], ["Ge", "2d", 0, 0.5, 0.75], ["O", "8g", 0.134, 0.2408, 0.6194]], "relaxed_in": "r²SCAN", "starting_structure": "a calculated one from the Alexandria database"}, "ground_state": {"method": "r²SCAN", "program": "dft", "energy_above_hull_meV_per_atom": 19, "magnetic_order": "none"}, "notes_on_the_results": {"notes": ["The Born charges, as means over directions and each element's atoms, are 1.35 for Ag, 2.09 for Be, 3.37 for Ge and −2.04 for O. A line's dipole needn't follow from the mean Born charges, since their principal values run from −2.55 to −1.68 for O."]}, "run_times": {"this_property": ["r²SCAN DFPT Γ-point phonons, permittivity and Born charges with their ground state (8 atoms, 245 k-points, further k-points of its own for the field's response): 74 s on 4 vCPUs (AMD EPYC 9R45)."]}}